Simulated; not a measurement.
{"material": "amorphous Ge₃₃Se₅₃Te₁₄", "nominal_atomic_percent": {"Ge": 33.0, "Se": 53.0, "Te": 14.0}, "how_its_cells_were_made": "A learned potential (a NEP) cooled 6 melts of about 100 atoms (starting temperature 1200 K) at 0.7 K/ps, under 0.3 GPa, and another, PET-MAD, annealed them. VASP, in r²SCAN+rVV10 without spin, then relaxed each glass's atoms and volume at 0 K. The melts were cooled under a load, which was chosen to bring six trial glasses near their measured densities. So fast a quench leaves more disorder than a real glass has, and the composition may really crystallise or unmix.", "cell": "Number 6 of 6. One cell's values scatter about the glass's.", "atoms_in_the_cell": {"Ge": 33, "Se": 53, "Te": 14}, "structure": {"method": "A learned potential's quench, last relaxed in r²SCAN+rVV10 by our DFT code.", "cubic_cell_side_angstrom": 14.647, "positions_angstrom": {"Ge": [[4.22, 0.25, 0.05], [11.91, 13.92, 7.71], [9.15, 5.72, 12.74], [1.45, 3.71, 8.63], [9.35, 0.22, 14.27], [3.72, 11.19, 8.38], [1.27, 6.32, 1.48], [2.59, 7.79, 9.14], [14.11, 5.94, 11.16], [10.37, 13.66, 10.92], [13.33, 7.93, 2.96], [5.65, 11.95, 5.06], [13.5, 14.22, 4.25], [9.27, 8.87, 12.1], [5.25, 5.4, 7.43], [5.38, 8.69, 6.62], [3.74, 7.27, 4.08], [1.37, 10.15, 11.43], [1.63, 0.83, 2.39], [4.28, 12.65, 11.77], [8.63, 9.89, 4.95], [7.46, 2.25, 7.6], [6.54, 4.12, 10.64], [13.83, 2.73, 12.09], [12.12, 8.57, 6.36], [7.04, 7.51, 10.17], [0.18, 0.93, 9.09], [7.04, 2.98, 14.28], [0.34, 7.56, 13.04], [10.19, 3.13, 1.59], [3.28, 4.24, 2.66], [7.75, 12.08, 12.8], [11.8, 11.04, 3.64]], "Se": [[8.58, 1.95, 12.86], [10.74, 0.71, 9.25], [7.13, 10.83, 6.62], [3.22, 2.11, 3.66], [4.55, 5.07, 9.69], [1.94, 1.02, 0.05], [7.59, 13.39, 0.13], [11.63, 0.28, 5.57], [13.55, 6.27, 1.27], [8.17, 4.37, 1.23], [1.67, 5.71, 3.78], [5.22, 5.47, 3.11], [11.38, 9.13, 2.31], [10.76, 11.83, 8.03], [13.19, 10.55, 5.53], [7.07, 6.91, 7.27], [5.67, 4.29, 12.86], [2.37, 4.49, 0.46], [0.76, 13.44, 5.34], [3.47, 11.57, 6.05], [2.57, 8.12, 11.82], [13.49, 2.69, 14.47], [14.14, 13.44, 8.28], [4.35, 13.18, 9.43], [14.09, 1.52, 3.01], [8.5, 5.38, 10.18], [11.27, 14.19, 13.06], [11.46, 3.93, 14.41], [4.74, 0.25, 12.37], [9.77, 8.22, 6.12], [11.52, 11.68, 10.24], [13.87, 2.81, 8.08], [4.98, 9.31, 9.07], [9.58, 10.75, 13.47], [11.03, 7.37, 12.49], [6.92, 1.92, 9.88], [13.92, 9.69, 12.33], [8.83, 9.2, 9.83], [2.09, 12.11, 12.52], [7.19, 8.69, 3.52], [10.85, 3.98, 3.68], [3.32, 6.44, 6.55], [9.67, 11.88, 4.24], [12.8, 12.79, 2.45], [9.26, 3.71, 7.07], [5.71, 10.89, 12.53], [5.64, 1.87, 1.17], [9.99, 0.8, 1.82], [4.21, 12.81, 1.01], [14.19, 0.53, 11.37], [7.43, 7.62, 12.94], [8.04, 13.29, 10.79], [2.45, 1.45, 8.83]], "Te": [[5.92, 10.8, 2.69], [8.41, 3.87, 4.64], [2.19, 13.07, 3.15], [8.08, 14.48, 6.89], [1.35, 4.08, 11.51], [13.12, 6.55, 5.14], [5.46, 3.13, 6.19], [6.49, 14.39, 4.66], [0.74, 9.53, 3.28], [1.26, 10.27, 8.77], [14.59, 6.56, 8.58], [12.36, 8.24, 8.91], [2.15, 8.71, 1.04], [12.05, 4.27, 11.03]]}}, "density": {"method": "The volume that VASP's r²SCAN+rVV10 gave after the learned potential's quench.", "known_error": "It was about 4% under the measured density in 32 chalcogenide glasses and films.", "g_per_cm3": 4.42}, "thermal_conductivity": {"method": "Calculated by the harmonic theory of Allen and Feldman, in r²SCAN+rVV10 without spin, by our plane-wave PAW DFT code. That relaxed the cell's atoms again at its volume, to 0.003 eV/Å, and found its force constants by perturbation theory, at 300 eV and Γ. They were interpolated to 4×4×4 wavevectors, with the long-ranged forces of the Born charges. A mode's diffusivity sums its couplings to the others by the heat flux, and we gave that sum's delta function a Gaussian's standard deviation of 0.39 meV, which is four spacings of the lower half of the modes. The modes have Bose–Einstein statistics, and the structure is frozen at every temperature. Anharmonicity, the long free paths of sound waves, any electrons' heat and a film's interfaces are left out.", "known_error": "It usually reads low, and it failed its check on changes. For about 35 chalcogenide glasses and films at room temperature, it gave a median of about 0.75 of the measured value, and 0.6 to 1.15 for eight in ten. Most bulk selenides read about 0.7, as did Ge₂Sb₂Te₅, the best-measured film, while one laboratory's films and two Te-rich glasses mostly read high. It followed the changes among bulk Ge–Ga–Se glasses, but among like tellurides it did worse than assuming none. Other temperatures are unchecked, and many such glasses soften or crystallise below 600 K.", "at_300_k_w_per_m_k": 0.131, "along_x_y_and_z_at_300_k_w_per_m_k": [0.123, 0.14, 0.13], "by_temperature_w_per_m_k": {"100 K": 0.117, "150 K": 0.125, "200 K": 0.128, "250 K": 0.13, "300 K": 0.131, "400 K": 0.132, "500 K": 0.133, "600 K": 0.133}}, "dielectric_response": {"method": "Perturbation theory in r²SCAN+rVV10 by our DFT code, on one shifted k-point, with the ions' part from the harmonic modes at Γ. One soft mode can dominate that part in a cell.", "known_error": "These weren't checked against measurements, and defect levels in a quenched cell's gap can inflate them. In 99 chalcogenide cells the electronic constant was a median 6% above that of a method in VASP, and the static one 9%. In this cell, the program warned that the k-points may be too few for this response.", "electronic_dielectric_constant": 7.43, "static_dielectric_constant": 12.3, "mean_born_charges_e": {"Ge": 2.34, "Se": -1.39, "Te": -0.24}}, "run_times": ["r²SCAN+rVV10 relaxation, perturbation theory with a field and Allen–Feldman sums in our DFT code (100 atoms): 1,181 s on 16 vCPUs (AMD EPYC)."]}